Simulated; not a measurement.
{"formula": "MgCr4S8", "space_group": "R-3m", "property": "magnetic moments under pressure", "method": {"name": "r²SCAN, from cells of slightly less and more volume with the shape and atoms relaxed, at 0 K", "program": "dft", "known_error": "In our tests of r²SCAN on three strongly magnetic metals, the net moment's fall with pressure was within 12% of the measured one in two of them, but three times too small in YFe₂, and in 29 crystals whose d ln m/d ln V was 1 or more, another meta-GGA found no magnetic order in half, and typically differed by a factor of two in the rest."}, "notes": ["The remaining notes are on the crystal's structure and ground state.", "Without a U, r²SCAN can turn an insulating sulfide or selenide with moments into a metal, as r²SCAN did GaV₄S₈ in our tests, though most such metals had no gap in HSE06 either.", "r²SCAN can give a metal moments that are too large, or that the real one lacks, and can choose the wrong order."], "caution": "The crystal's structure or ground state is in some doubt; see the notes after the results.", "structure": {"cell": {"a": 6.962, "c": 16.999}, "sites": [["Mg", "3a", 0, 0, 0], ["Cr", "3b", 0, 0, 0.5], ["Cr", "9e", 0.5, 0, 0], ["S", "6c", 0, 0, 0.2574], ["S", "18h", 0.1576, 0.8424, 0.5853]], "relaxed_in": "r²SCAN", "starting_structure": "a calculated one from the Materials Project"}, "values": {"log_moment_slope_with_log_volume": 0.52, "hydrostatic_bulk_modulus_GPa": 60.2}, "ground_state": {"method": "r²SCAN", "program": "dft", "energy_above_hull_meV_per_atom": 96, "magnetic_order": "ferromagnetic"}, "notes_on_the_results": {"notes": ["With 2% less and more volume (steps of 0.02 in ln V), and the shape and atoms relaxed, in the same magnetic order, the pressure changes by +1.27 and −1.14 GPa, which is a bulk modulus of 60.2 GPa. Each 1% of volume changes a by 0.31% and c by 0.39%.", "The integral of the spin density's size, which is 1.07 μB per atom, changes by −1.03% when squeezed and by +1.06% when stretched, so d ln m/d ln V is 0.52. The net moment changes by +0.004 and −0.003 μB per formula unit.", "The remaining notes are on the crystal's structure and ground state.", "Another structure of this formula, one from the Materials Project in space group F-43m, lies 15 meV per atom below the crystal."]}, "run_times": {"this_property": ["r²SCAN relaxation in a fixed cell, 5 runs (13 atoms, 7×7×7 k-mesh, spin-polarised): from 9 s (1 step) to 43 s (4 steps) on 16 vCPUs, summing to 1.8 min."]}}